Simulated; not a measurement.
{"material": "amorphous Hf₃₇Ti₂₉Si₁₇Y₁₇ oxide", "family": "amorphous high-κ oxides", "design": {"base": "Hf", "second": "Si", "second_percent": 17, "third": "Y", "third_percent": 17, "fourth": "Ti", "fourth_percent": 29, "nitrogen": 0}, "nominal_atomic_percent": {"Hf": 12.69, "O": 65.69, "Si": 5.83, "Ti": 9.95, "Y": 5.83}, "method": "The learned potential PET-MAD-S 1.6 cooled 6 melts of about 101 atoms (starting temperature 4200 to 4400 K) at 92 to 96 K/ps, with its pressure corrected to DFT's, to 45% of their starting temperature, and then to 300 K in a few ps. r²SCAN+rVV10 then relaxed each glass's atoms and volume at 0 K. Springs kept the hot anions from pairing. So fast a quench leaves more disorder than a real glass has, and the composition may really crystallise or unmix. VASP then calculated the cells in r²SCAN+rVV10 at one k-point, without spin. A cell counts as relaxed if no force is over 0.15 eV/Å. A learned potential proposes how the ions follow a strain or a field, and directions in which it slides are pinned. That can leave one cell's modulus a fifth too high. The moduli are Voigt's averages, an upper bound. Neighbours are counted within 1.32 times the cation's usual distance to its three nearest anions, and their means are over the cations. The mean bond length averages each kind of bond's median. The formation energy is from the elements' crystals and molecules, whose runs had their own cutoff and k-meshes, with no correction. The electrons' responses are plain r²SCAN's. The spectrum is of independent electrons on a finer mesh, with the empty bands raised by HSE06's shift. Tauc's line is fitted where α is 30,000 to 200,000 per cm, and no gap is given where it ends well below the cells' lowest transitions. The index is at 633 nm, from ε∞ in a finite field, with that spectrum's dispersion.", "check_against_measurements": {"summary": "Against measurements on dense films and bulk glasses of oxides and oxynitrides, this method's mean error, and its root-mean-square error in a change, were: density 1% low and 5% (45 cases); Young's modulus 18% low and 21% (29 cases); index 1% high and 3% (34 cases); dielectric constant κ 3% low and 37% (76 cases); Tauc gap 13% low and 23% (31 cases, and 1 with no value). Over amorphous materials of all sorts, they were 1% high and 2% for 50 bond lengths, and 1% high and 13% for 53 coordination numbers. No formation energy or thermal conductivity was compared.", "properties": {"density": {"bar": "met", "least_change_taken_as_resolved": "12%"}, "Young's modulus": {"bar": "missed, with an error in a change of 21% (23% among films), against a bar of 11% and 64% for predicting no change", "least_change_taken_as_resolved": "26%"}, "refractive index": {"bar": "missed, with an error in a change of 4.1% among films, against a bar of 3.5% and 19% for predicting no change", "least_change_taken_as_resolved": "7%"}, "dielectric constant κ": {"bar": "missed, with an error in a change of 37% (45% among films), against a bar of 15% and 90% for predicting no change", "least_change_taken_as_resolved": "57%"}, "Tauc gap": {"bar": "missed, with an error in a change of 23%, against a bar of 9% and 39% for predicting no change", "least_change_taken_as_resolved": "26%"}, "mean bond length": {"bar": "missed, with an error in a change of 2.7% among films, against a bar of 2% and 22% for predicting no change", "least_change_taken_as_resolved": "4%"}, "mean coordination number": {"bar": "missed, with an error in a change of 13% (15% among films), against a bar of 10% and 69% for predicting no change", "least_change_taken_as_resolved": "17%"}}}, "density_g_per_cm3": {"mean": 6.085, "standard_error": 0.093, "cells": 6}, "youngs_modulus_gpa": {"mean": 127.07, "standard_error": 5.082, "cells": 6}, "refractive_index": {"mean": 2.054, "standard_error": 0.018, "cells": 4}, "static_dielectric_constant": {"mean": 17.315, "standard_error": 1.081, "cells": 4}, "tauc_gap_ev": {"mean": 4.404, "standard_error": 0.03, "cells": 4}, "mean_coordination": {"mean": 5.861, "standard_error": 0.085, "cells": 6}, "mean_bond_length_angstrom": {"mean": 2.049, "standard_error": 0.008, "cells": 6}, "formation_energy_ev_per_atom": {"mean": -3.507, "standard_error": 0.005, "cells": 6}, "reuss_lower_bound_on_youngs_modulus_gpa": 116.148, "neighbours": {"Hf": {"O": {"number": 6.558, "median_distance_angstrom": 2.113}}, "O": {"Hf": {"number": 1.269, "median_distance_angstrom": 2.113}, "Si": {"number": 0.359, "median_distance_angstrom": 1.633}, "Ti": {"number": 0.796, "median_distance_angstrom": 1.918}, "Y": {"number": 0.638, "median_distance_angstrom": 2.319}}, "Si": {"O": {"number": 4.086, "median_distance_angstrom": 1.633}}, "Ti": {"O": {"number": 5.283, "median_distance_angstrom": 1.918}}, "Y": {"O": {"number": 7.056, "median_distance_angstrom": 2.319}}}, "spectrum": {"note": "Near and below the gap it includes the defect states that so fast a quench leaves.", "photon_energy_ev": [3.4, 3.9, 4.4, 4.9, 5.4, 5.9, 6.4, 6.9, 7.4], "epsilon_2": [0.0, 0.0, 0.031, 0.393, 1.36, 2.46, 2.67, 2.887, 3.467]}, "notes_on_the_results": {"remarks": ["HSE06's highest filled and lowest empty levels at Γ, which may be a defect's, lie 4.31, 4.15, 4.32, 4.10 eV apart in the cells. It puts the six levels on each side of the gap 1.24 eV further apart, on average, than r²SCAN does.", "Tauc's line is fitted to the cells' mean r²SCAN spectrum of independent electrons, raised by that much, where α is 30,000 to 200,000 cm⁻¹. α first reaches 10,000 cm⁻¹ at 4.60 eV and 100,000 cm⁻¹ at 5.25 eV.", "The cells' own indices are 2.030, 2.054, 2.104, 2.028, and those cells' mean density is 6.033 g/cm³."]}, "run_times": ["melt and quench on the learned potential PET-MAD-S 1.6 (with VASP's single points, to correct its pressure), 6 runs (99 to 102 atoms): 5,572 to 12,157 s each on 4 vCPUs (AMD EPYC).", "r²SCAN+rVV10 relaxation in VASP, 6 runs (99 to 102 atoms): 360 to 5,003 s each on 16 vCPUs (AMD EPYC).", "r²SCAN response to a field in VASP, 4 runs (102 atoms): 1,474 to 2,103 s each on 16 vCPUs (AMD EPYC).", "r²SCAN+rVV10 force constants in VASP, 4 runs (102 atoms): 378 to 915 s each on 16 vCPUs (AMD EPYC).", "r²SCAN+rVV10 elastic constants in VASP, 6 runs (99 to 102 atoms): 601 to 1,769 s each on 16 vCPUs (AMD EPYC).", "HSE06 levels in VASP, 4 runs (102 atoms): 335 to 439 s each on 16 vCPUs (AMD EPYC).", "r²SCAN optical spectrum in VASP, 4 runs (102 atoms): 791 to 1,376 s each on 16 vCPUs (AMD EPYC)."]}